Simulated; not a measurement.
{"formula": "MnSb4O12", "space_group": "P1", "property": "Mössbauer parameters", "of": {"nucleus": "121Sb"}, "method": {"name": "r²SCAN", "program": "dft", "known_error": "In our tests its isomer shifts missed 16 measured ones by 0.5 mm/s on average, and its quadrupole couplings missed 83 measured ones of various elements, three of them Sb's, by 10% in the median."}, "notes": ["The parameters are for atoms at rest. Velocities are for the γ ray of 37.13 keV. They are calculated without the U, on the structure and in the magnetic order that r²SCAN+U gave. The coupling is eQVzz, for the ground level's tabulated quadrupole moment Q of −543 mb (Stone, IAEA, INDC(NDS)-0833, 2021). A site's number counts its element's sites in the structure's order.", "The hyperfine field rests on the calculated magnetic order, leaves out its orbital and dipolar parts, and isn't given as a value. At Sb in Pd₂MnSb it was 15% too large (Phys. Rev. C 13, OSTI 7362589).", "The isomer shift is against InSb, from the density at the nucleus by a straight line that is fitted to the measured shifts of 16 sites. In our tests that line put InSb itself at +0.47 mm/s, and not at zero. How well it ranks similar crystals hasn't been tested.", "Spin–orbit coupling is left out, which can move the gradients at and beside Sb. In our tests it moved some heavy elements' by next to nothing, and Bi's in Bi₂Se₃ by over half.", "The gradients are those of the magnetic state, whose order, uneven filling of the orbitals or slight distortion can give a site a gradient or an asymmetry that the structure's symmetry forbids.", "Where the asymmetry is near 1, the signs and Vzz's axis say little.", "The remaining notes are on the crystal's structure and ground state.", "In our tests on oxides, the gap in r²SCAN with a U missed measured ones by 0.5 eV on average, and was about as often too wide as too narrow.", "r²SCAN+U can choose the wrong magnetic order, or give one to a crystal that really has none."], "structure": {"cell": {"a": 4.995, "b": 5.426, "c": 7.442, "alpha": 95.66, "beta": 90.75, "gamma": 90.9}, "sites": [["Mn", "1a", -0.0003, 0.0006, 0.0001], ["Sb", "1a", 0.0006, 0.3882, 0.3203], ["Sb", "1a", 0.4939, 0.8562, 0.7846], ["Sb", "1a", 0.5072, 0.8647, 0.3096], ["Sb", "1a", 0.9879, 0.3901, 0.789], ["O", "1a", 0.1522, 0.379, 0.562], ["O", "1a", 0.1692, 0.7032, 0.8907], ["O", "1a", 0.1744, 0.05, 0.2238], ["O", "1a", 0.285, 0.1589, 0.8849], ["O", "1a", 0.3128, 0.5575, 0.2323], ["O", "1a", 0.3544, 0.8856, 0.5512], ["O", "1a", 0.6519, 0.5333, 0.7379], ["O", "1a", 0.661, 0.8595, 0.0447], ["O", "1a", 0.6871, 0.185, 0.3682], ["O", "1a", 0.8226, 0.6941, 0.3755], ["O", "1a", 0.8353, 0.0385, 0.7666], ["O", "1a", 0.8841, 0.3243, 0.047]], "relaxed_in": "r²SCAN+U (U = 1.7 eV on Mn)", "starting_structure": "a calculated one from the Materials Project"}, "values": {"sites": {"Sb1": {"isomer_shift_mm_per_s": 8.13, "quadrupole_coupling_mm_per_s": 4.08, "Vzz_1e21_V_per_m2": -9.3, "asymmetry": 0.82, "Vzz_axis": "towards a neighbouring O", "contact_hyperfine_field_T": null}, "Sb2": {"isomer_shift_mm_per_s": 7.99, "quadrupole_coupling_mm_per_s": 3.46, "Vzz_1e21_V_per_m2": -7.9, "asymmetry": 0.72, "Vzz_axis": "at 17° to its shortest bond (to O)", "contact_hyperfine_field_T": null}, "Sb3": {"isomer_shift_mm_per_s": 8.22, "quadrupole_coupling_mm_per_s": 4.74, "Vzz_1e21_V_per_m2": -10.8, "asymmetry": 0.67, "Vzz_axis": "towards a neighbouring O", "contact_hyperfine_field_T": null}, "Sb4": {"isomer_shift_mm_per_s": 7.76, "quadrupole_coupling_mm_per_s": 4.47, "Vzz_1e21_V_per_m2": -10.2, "asymmetry": 0.94, "Vzz_axis": "towards a neighbouring O", "contact_hyperfine_field_T": null}}, "mean_isomer_shift_mm_per_s": 8.03}, "ground_state": {"method": "r²SCAN+U", "program": "dft", "energy_above_hull_meV_per_atom": 50, "magnetic_order": "antiferromagnetic"}, "notes_on_the_results": {"notes": ["At Sb1 the calculation gives a contact hyperfine field of size 6.1 T.", "At Sb2 the calculation gives a contact hyperfine field of size 1.5 T.", "At Sb3 the calculation gives a contact hyperfine field of size 1.0 T.", "At Sb4 the calculation gives a contact hyperfine field of size 6.6 T.", "By Löwdin's projections, Sb1's valence shell holds 0.98 s and 1.72 p electrons, of which the p orbital along the axis of Vzz holds 0.58 electrons, and the two across it 0.57 each on average; Sb3's valence shell holds 0.98 s and 1.72 p electrons, of which the p orbital along the axis of Vzz holds 0.58 electrons, and the two across it 0.57 each on average; Sb4's valence shell holds 0.99 s and 1.71 p electrons, of which the p orbital along the axis of Vzz holds 0.57 electrons, and the two across it 0.57 each on average. These counts move charge from anions to cations, so they compare only between sites with like neighbours, and to about 0.03 electron. In our tests an imbalance of under 0.2 electron followed the gradient poorly. In a few test crystals an s electron was worth about −19 mm/s of shift, and a p electron +1."]}, "run_times": {"this_property": ["r²SCAN single point, 2 runs (34 atoms, spin-polarised): 25 s (36 k-points) and 52 s (100 k-points) on 16 vCPUs (AMD EPYC).", "r²SCAN single point with electric field gradients (34 atoms, 100 k-points, spin-polarised): 89 s on 16 vCPUs (AMD EPYC).", "r²SCAN single point (34 atoms, 100 k-points, spin-polarised): 1.8 min on 16 vCPUs (AMD EPYC).", "Together these used 74 vCPU-minutes."]}}